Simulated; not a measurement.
{"formula": "SrMgPt", "space_group": "Pnma", "property": "optical response and colour of a metal", "method": {"name": "r²SCAN", "program": "dft", "known_error": "In our tests on 21 metals, its reflectance near 633 nm missed the measured one by 4 percentage points in the median, but by 19 to 28 in copper, TiN and AuAl₂, and in an earlier test by 38 in VN."}, "notes": ["The spectrum is that of independent particles, without local fields or spin–orbit coupling. The free electrons' damping isn't calculated, but taken as 0.1 eV. The transitions between bands are smeared by 0.1 eV, and their lifetimes, which would smooth peaks and dips, are left out.", "A reflectance is a flat surface's at normal incidence, and the colour is that of its mirror reflection in daylight. They and ε are means over polarisations. The film is free-standing and has that mean ε, and the sunlight is AM1.5G. The sphere is far smaller than the wavelength, and a value for a range is a mean over photon energy. The dip is the lowest clear local minimum from 390 to 750 nm, and its place is only rough.", "The lowest plasmon is taken as the first energy at which ε₁ rises through zero with an ε₂ under 2, or under 5 if that zero is sharp. The strongest peak of energy loss can lie far higher."], "values": {"unscreened_plasma_energy_of_free_electrons_eV": 3.79, "least_unscreened_plasma_energy_over_polarisations_eV": 3.52, "polarisation_of_plasmon_and_onset": "along b", "lowest_plasmon_eV": 6.89, "interband_onset_eV": null, "reflectance_percent": {"450 nm": 44, "550 nm": 59, "633 nm": 61, "650 nm": 61}, "permittivity_at_633_nm": {"ε1": -7.4, "ε2": 16}, "dip_in_reflectance": {"wavelength_nm": 420, "reflectance_percent": 42}, "interband_ε2": {"0.5 eV": 39, "0.75 eV": 33, "1 eV": 24, "1.25 eV": 28, "1.5 eV": 26, "2 eV": 15, "3 eV": 8.7, "5 eV": 2.8}, "plasmonic_quality_−ε1/ε2_at_633_nm": 0.47, "colour_CIELAB": {"L*": 81, "a*": -4, "b*": 13, "C*": 14}, "sunlight_absorbed_by_an_opaque_piece_percent": 41, "daylight_through_a_10_nm_film_percent": 34, "width_of_hyperbolic_range_eV": 0.0, "absorption_of_a_small_sphere_in_water_um2_per_um3": {"400 to 700 nm": 26, "700 to 1350 nm": 5.6}, "mean_interband_ε2_from_800_to_2500_nm": 30}, "structure": {"cell": {"a": 7.572, "b": 4.431, "c": 8.594}, "sites": [["Sr", "4c", 0.0278, 0.25, 0.1778], ["Mg", "4c", 0.1364, 0.25, 0.5617], ["Pt", "4c", 0.2806, 0.25, 0.8829]], "relaxed_in": "r²SCAN", "starting_structure": "a calculated one from the Materials Project"}, "ground_state": {"method": "r²SCAN", "program": "dft", "energy_above_hull_meV_per_atom": 0, "magnetic_order": "none"}, "notes_on_the_results": {"notes": ["The free electrons' plasma energy is 3.79 eV (3.7 along a, 4.1 along b and 3.5 along c). The plasmon is given for light polarised along b, where the crystal conducts best. That polarisation's ε₁ first rises through zero at 1.12 eV, but with an ε₂ of 22 that is too damped to count as a plasmon. The lowest zero that is sharp, or has little loss, is the plasmon at 6.89 eV. By axis, the lowest plasmons are: 7.38 eV (a zero at 1.01 eV is too damped) along a, 6.89 eV (a zero at 1.12 eV is too damped) along b and 7.94 eV (a zero at 1.08 eV is too damped) along c.", "Up to 8 eV, the mean ε₂ of the transitions between bands has a local peak of 3.3 at 5.7 eV. For light polarised along b, the ε₂ of the transitions between bands is already over 1 at 0.3 eV, the lowest energy that is looked at, so no onset is given. A clear window, in which it stays under 1 just above the plasmon, is looked for only where the plasmon lies under 5 eV.", "At 633 nm, depending on the polarisation, it reflects 59% along a, 60% along b and 64% along c, a contrast of 6 points by the unrounded values.", "The absorption of a small sphere of it in water has no strong, clear peak between 0.5 and 5 eV, but rises to 156 μm² per μm³ by 5 eV. The sphere's plasmon needs ε₁ near −3.5 and a small ε₂.", "From 6.89 eV to 7.94 eV, ε₁ is negative for one polarisation and positive for another, and that is the widest of several such stretches. But to count as hyperbolic it has to be larger in size than ε₂ in both, and no such range is 0.05 eV wide. Within that stretch it comes nearest at 7.20 eV, where ε is −0.19 + 1.9i along a, 0.19 + 1.9i along b and −0.04 + 2.0i along c."]}, "run_times": {"this_property": ["r²SCAN single point with independent-particle optics (12 atoms, 224 k-points, 121 empty bands): 34 min on 4 vCPUs (AMD EPYC)."]}}